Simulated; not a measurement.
{"material": "P4₂/mnm TaO₂(100) on Pm-3m Pd₃Sn(111)", "family": "joints between two conductors", "design": {"substrate": "Pd3Sn", "film": "TaO2", "fit": 1}, "method": "One abrupt interface between two stoichiometric slabs in vacuum, at 0 K, with the film strained to the substrate. Indices are on the axes of each space group's standard setting. Each crystal was relaxed beforehand in r²SCAN+rVV10 in VASP. The learned potential PET-MAD ranked its faces and endings, and with D3 chose the arrangement, and but for magnetic metals and some other magnets set the film's thinning and inner displacements and each slab's far face, which DFT holds as they are. r²SCAN+rVV10 in our DFT code (PAW, 480 eV, dipole correction) relaxed up to 6 Å on each side of the interface, and the same atoms of each slab alone, for up to three pairs of endings. The values are those of the pair with the highest work of separation less the cost of its two cuts, which is the potential's less what the bare slabs gain in DFT.", "check_against_measurements": {"summary": "The works were compared with published values for 30 pairs. The 6 pairs of solid elements, whose values rest on estimated surface energies, were 0.27 J/m² off (root mean square), but the 24 of a metal on a carbide, nitride or boride, mostly measured as liquid drops and then raised by 28% (the median by which the solid metals' calculated surface energies exceed their liquids' measured surface tensions), were 1.3 J/m² too high on average, and their differences hardly beat predicting none (1.15 against 1.26 J/m²). The work functions of 41 faces, nearly all of elements, were 0.31 eV off, and 0.11 eV too low on average. Works between other compounds, and the distance, are unchecked. About a fifth of the library was added after this comparison: most of its magnets, ordered alloys and semimetals, every crystal of over 24 atoms, and those with Pr, Nd or a noble gas.", "properties": {"work of separation": {"bar": "missed, with an error in a change of 1.18 J/m², against a bar of 0.45 and 1.44 for predicting no change", "least_change_taken_as_resolved": "1.45 J/m²"}, "contact potential": {"bar": "missed, with an error in a change of 0.41 eV, against a bar of 0.30 and 0.82 for predicting no change", "least_change_taken_as_resolved": "0.45 eV"}}}, "warnings": ["Nothing tests how far the two crystals would react in time, or whether this interface could be grown. Other faces, endings or oxygen contents can give very different values."], "substrate": {"formula": "Pd3Sn", "space_group": "Pm-3m", "lattice_lengths_A": [3.993, 3.993, 3.993], "face": "(111)", "cells_in_the_ending": 1, "outer_planes_before_relaxing": "Pd₃Sn, Pd₃Sn at 2.3 Å", "on_the_relaxed_bare_face": "each element's outermost atom lies at a depth of 0.0 Å for Sn and 0.0 Å for Pd", "bare_work_function_eV": 4.73}, "film": {"formula": "TaO2", "space_group": "P4_2/mnm", "lattice_lengths_A": [4.948, 4.948, 2.853], "face": "(100)", "cells_in_the_ending": 1, "outer_planes_before_relaxing": "O, Ta at 1.1 Å, O at 2.1 Å, O at 2.5 Å", "on_the_relaxed_bare_face": "each element's outermost atom lies at a depth of 0.0 Å for O and 1.0 Å for Ta", "note": "The lattice lengths are the unstrained crystal's, and the bare levels the strained film's.", "bare_work_function_eV": 4.41}, "fit": "2 cells of TaO₂(100) on 1 of Pd₃Sn(111), with [01-1] along [10-1], in 27.6 Å² and 50 atoms; the film is strained by −1.1% and −1.2% in the plane and +1.4% along its normal", "values": {"work_of_separation_J_per_m2": 1.37, "shortest_distance_across_A": 2.39, "contact_potential_eV": -0.33}, "standard_errors": {}, "definitions": {"work_of_separation_J_per_m2": "The energy to part the interface into two relaxed slabs, with the film still strained.", "shortest_distance_across_A": "The shortest distance between an atom of the substrate and one of the film.", "contact_potential_eV": "The film's work function less the substrate's, on the bare faces that join."}, "search": ["the learned potential PET-MAD, with D3's dispersion, relaxed 32 placings, and has a work of separation of 1.27 J/m² for this one", "Pd₃Sn ends, before relaxing and in one cell of its face, in Pd₃Sn, Pd₃Sn at 2.3 Å", "TaO₂ ends, before relaxing and in one cell of its face, in O, Ta at 1.1 Å, O at 2.1 Å, O at 2.5 Å"], "other_endings": [], "bonding": "shortest distance across 2.39 Å (O–Pd, the film's atom first); contacts within 1.17 times their covalent radii and 0.7 Å of both atoms' shortest: O–Pd 7.2 per nm² at 2.39–2.40 Å, Ta–Pd 10.9 per nm² at 2.56–3.00 Å", "structure": {"cell_A": [[5.647, 0.0, 0.0], [-2.824, 4.89, 0.0], [0.0, 0.0, 38.4]], "symbols": "Pd Pd Pd Sn Pd Pd Pd Sn Pd Pd Pd Sn Pd Pd Pd Sn Pd Pd Pd Sn O Ta O O Ta O O Ta O O Ta O O Ta O O Ta O O Ta O O Ta O O Ta O O Ta O", "substrate_atoms": 20, "positions_from_the_learned_potential_A": [[4.24, 0.81, 7.64], [2.82, 3.26, 7.63], [1.41, 0.81, 7.63], [-0.0, 3.26, 7.54], [1.4, 2.45, 9.88], [-0.0, 4.89, 9.88], [-1.41, 2.45, 9.88], [-2.82, 4.89, 9.86], [-1.41, 4.08, 12.17], [-0.0, 1.63, 12.17], [1.41, 4.08, 12.17], [2.82, 1.63, 12.17], [4.25, 0.83, 14.46], [2.85, 3.27, 14.47], [1.42, 0.82, 14.43], [0.01, 3.27, 14.49], [1.38, 2.42, 16.72], [-0.03, 4.87, 16.71], [4.19, 2.42, 16.88], [2.78, 4.87, 16.73], [0.64, 2.0, 30.86], [1.72, 0.99, 29.6], [3.54, 0.41, 28.9], [0.59, 0.34, 28.22], [4.51, 0.97, 27.19], [1.38, 4.05, 26.22], [0.0, 1.63, 25.75], [1.67, 0.96, 24.7], [3.38, 0.31, 23.78], [0.49, 0.28, 23.33], [4.52, 0.84, 22.16], [1.22, 3.96, 21.44], [-0.44, 1.52, 20.37], [1.43, 0.82, 20.23], [2.82, 0.07, 19.07], [-0.77, 4.44, 30.86], [0.3, 3.43, 29.6], [2.13, 2.85, 28.9], [-0.82, 2.78, 28.22], [3.1, 3.42, 27.19], [2.79, 1.61, 26.22], [-1.41, 4.07, 25.75], [0.26, 3.41, 24.7], [1.96, 2.77, 23.78], [-0.93, 2.72, 23.16], [3.0, 3.49, 22.16], [2.64, 1.52, 21.49], [-1.72, 3.73, 20.37], [-0.28, 3.09, 19.04], [1.47, 2.4, 19.07]], "relaxed_positions_A": [[4.24, 0.81, 7.64], [2.82, 3.26, 7.63], [1.41, 0.81, 7.63], [-0.0, 3.26, 7.54], [1.4, 2.45, 9.88], [-0.0, 4.89, 9.88], [-1.41, 2.45, 9.88], [-2.82, 4.89, 9.86], [-1.41, 4.08, 12.17], [0.0, 1.63, 12.17], [1.41, 4.08, 12.17], [2.82, 1.63, 12.17], [4.25, 0.86, 14.46], [2.86, 3.26, 14.47], [1.44, 0.83, 14.43], [0.03, 3.28, 14.49], [1.41, 2.45, 16.72], [0.01, 4.9, 16.72], [4.22, 2.46, 16.92], [2.81, 4.89, 16.67], [0.65, 2.0, 30.95], [1.72, 1.0, 29.69], [3.55, 0.41, 28.99], [0.6, 0.35, 28.31], [4.52, 0.98, 27.28], [1.39, 4.06, 26.31], [0.01, 1.63, 25.84], [1.68, 0.97, 24.79], [3.36, 0.32, 23.84], [0.43, 0.25, 23.51], [4.56, 0.87, 22.25], [1.28, 3.99, 21.51], [-0.43, 1.55, 20.44], [1.44, 0.83, 20.34], [2.81, 0.08, 19.11], [-0.76, 4.45, 30.95], [0.31, 3.44, 29.69], [2.13, 2.86, 28.99], [-0.81, 2.79, 28.31], [3.1, 3.42, 27.28], [2.8, 1.62, 26.31], [-1.4, 4.08, 25.84], [0.27, 3.41, 24.79], [1.95, 2.75, 23.84], [-0.89, 2.74, 23.25], [3.04, 3.51, 22.25], [2.65, 1.53, 21.57], [-1.69, 3.74, 20.44], [-0.26, 3.11, 19.11], [1.47, 2.38, 19.11]], "largest_force_eV_per_A": 0.029}, "run_times": ["structure search with the learned potential PET-MAD and D3 (50 atoms): 134 s on 16 vCPUs (AMD EPYC).", "r²SCAN+rVV10 relaxation of a slab in our DFT code, 3 runs (20 to 50 atoms): 23 to 186 s each on 16 vCPUs (AMD EPYC).", "r²SCAN+rVV10 single point of a slab in our DFT code, 3 runs (20 to 50 atoms): 25 to 147 s each on 16 vCPUs (AMD EPYC, Intel Xeon)."]}